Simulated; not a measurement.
{"formula": "YTiIrO6", "space_group": "C2/c", "property": "electric field gradients and quadrupole couplings", "method": {"name": "r²SCAN", "program": "dft", "known_error": "These runs use the DFT code's usual PAW data, as the ground state did."}, "notes": ["The gradients are for atoms at rest. Vzz is the tensor's principal value of largest size. A coupling is the size of eQVzz/h, for the isotope's tabulated quadrupole moment Q (Stone, IAEA, INDC(NDS)-0833, 2021). A site's number counts its element's sites in the structure's order.", "Spin–orbit coupling is left out, which can move the gradients at and beside Ir. In our tests it moved some heavy elements' by next to nothing, and Bi's in Bi₂Se₃ by over half.", "The gradients are those of the magnetic state, whose order, uneven filling of the orbitals or slight distortion can give a site a gradient or an asymmetry that the structure's symmetry forbids. Where it makes a site's atoms differ, the largest is given. An NQR line leaves out the hyperfine field of that order, which would split it.", "The gradient at Ir depends on how its open d shell is filled, which spin–orbit coupling, left out here, can change. In our tests on four salts of Fe with nearly degenerate d orbitals, the splittings were mostly 1.6 to 3 times too large.", "The remaining notes are on the crystal's structure and ground state.", "The magnetic orders were compared without spin–orbit coupling, which is strong on Ir, and can change which is lowest.", "r²SCAN can choose the wrong magnetic order, or give one to a crystal that really has none."], "caution": "The crystal's structure or ground state is in some doubt; see the notes after the results.", "structure": {"cell": {"a": 5.071, "b": 8.853, "c": 9.848, "beta": 91.01}, "sites": [["Y", "4a", 0, 0, 0], ["Ti", "4e", 0, 0.3454, 0.25], ["Ir", "4e", 0, 0.6651, 0.25], ["O", "8f", 0.1398, 0.4994, 0.1351], ["O", "8f", 0.1779, 0.1758, 0.6425], ["O", "8f", 0.1813, 0.1772, 0.1437]], "relaxed_in": "r²SCAN", "starting_structure": "a calculated one from the Alexandria database"}, "values": {"sites": {"Y": {"Vzz_1e21_V_per_m2": -4.34, "asymmetry": 0.54}, "Ti": {"Vzz_1e21_V_per_m2": -2.72, "asymmetry": 0.04, "isotope": "49Ti", "quadrupole_coupling_size_MHz": 16.2, "highest_NQR_line_MHz": 3.48}, "Ir": {"Vzz_1e21_V_per_m2": 13.6, "asymmetry": 0.32, "Vzz_axis": "towards a neighbouring O", "isotope": "191Ir", "quadrupole_coupling_size_MHz": 269, "highest_NQR_line_MHz": 137}, "O1": {"Vzz_1e21_V_per_m2": 8.16, "asymmetry": 0.19, "isotope": "17O", "quadrupole_coupling_size_MHz": 5.05, "highest_NQR_line_MHz": 1.5}, "O2": {"Vzz_1e21_V_per_m2": 8.32, "asymmetry": 0.48, "isotope": "17O", "quadrupole_coupling_size_MHz": 5.15, "highest_NQR_line_MHz": 1.48}, "O3": {"Vzz_1e21_V_per_m2": 5.19, "asymmetry": 0.05, "isotope": "17O", "quadrupole_coupling_size_MHz": 3.22, "highest_NQR_line_MHz": 0.964}}}, "ground_state": {"method": "r²SCAN", "program": "dft", "energy_above_hull_meV_per_atom": 64, "magnetic_order": "antiferromagnetic"}, "notes_on_the_results": {"notes": ["By Löwdin's projections in the DFT code, Ir's d orbitals hold 6.74 electrons, and dxy + dx²−y² − (dxz + dyz)/2 − dz² is +0.43, with z along the axis of Vzz. These counts move charge from anions to cations, so they compare only between sites with like neighbours, and to about 0.03 electron. A positive imbalance makes Vzz more positive, but uneven p orbitals, which aren't counted, often outweigh it.", "The gradient at Ir is less sure than the known error says.", "The remaining notes are on the crystal's structure and ground state.", "The crystal's relaxation began in space group P-31c with 18 atoms in the primitive cell, and didn't keep that symmetry.", "Without a U, the gap in r²SCAN of a compound with moments on an open d shell can be several times too narrow.", "By the formula's charges, its Ir has four 5d electrons, and in an octahedron spin–orbit coupling usually leaves such an ion with no moment (J = 0). So the real crystal may well have no moments on Ir, and no order of them. In our tests K₂OsBr₆ and Ba₂YIrO₆ kept their moments even with the coupling, though both are really non-magnetic (Warzanowski et al., doi:10.1103/PhysRevB.108.125120, 2023; and Hammerath et al., arXiv:1707.06027, 2017)."]}, "run_times": {"this_property": ["r²SCAN single point with electric field gradients (36 atoms, 112 k-points, spin-polarised): 3.7 min on 16 vCPUs (Intel Xeon).", "r²SCAN single point (36 atoms, 112 k-points, spin-polarised): 2.8 min on 16 vCPUs (AMD EPYC).", "Together these used 1.7 vCPU-hours."]}}